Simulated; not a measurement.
{"material": "amorphous SiO₂/largely crystalline HfO₂ with an oxide layer of 75% Ba and 25% Sc", "family": "dipole layers between amorphous silica and largely crystalline hafnia", "design": {"dopant": "Ba", "codopant": "Sc", "share": 25}, "added_cations_1e14_per_cm2": {"Ba": 5.44, "Sc": 1.81}, "method": "Learned potentials made this structure. NEP89 quenched the two films, and PET-MAD relaxed them, and then, with every mass set to 25 u, melted the middle of the stack at 5000 K, held it at 3200 K for 4.5 ps, cooled it to 1400 K in 9 ps and then to 100 K, and relaxed it. r²SCAN at 500 eV (PAW, Γ point, dipole correction) then relaxed it for up to 12 steps, towards 0.12 eV/Å. Atoms tagged 0 stayed where the potentials put them, and those tagged 2 moved as one body. The undoped stacks' and crystalline oxides' values were calculated beforehand in the DFT code, with the same PAW files. A threshold shift is the vacuum step of a blank, which is the same stack with a layer of HfO₂, less this stack's.", "check_against_measurements": "This method missed its check: for six elements, differences between mean shifts were 0.32 V off, where 0.25 was allowed and predicting no change gives 0.44. That supports a large change's direction, and not its size. The other quantities are unchecked. No measured shift was compared for Ba. Measured with Sc alone, in other stacks: −0.05 V for a whole film of its oxide, with fixed charge taken out (Adachi et al., ECS Transactions 11(4), 157, 2007).", "limits": "There is no silicon channel, gate metal or fixed charge, and the layer was put at the interface by hand. The potentials have no explicit long-range electrostatics. PET-MAD's energies favour large dipoles more than r²SCAN's do, so it probably exaggerates differences between layers. The slab's free faces can set its gap. The melt's height is fixed by an assumed volume for each oxide, which the added thickness mostly repeats.", "note": "This is one small glass. Its step scatters from glass to glass by 0.6 to 1.2 V, depending on the layer, so only the mean of many is a prediction. A state's shares are as the DFT code divides it among the atoms, and another division would give other shares.", "zero_of_the_shifts": "The blank only adds HfO₂ to HfO₂, which should shift nothing, yet its vacuum step lies 0.26 ± 0.05 V from that of the stack with no layer, for an unknown cause. So the zero of these shifts is unsure by about that much, and those from the blank were mostly more negative than the measured ones.", "threshold_shift_of_all_cells_V": {"mean": -1.13, "standard_error": 0.088, "cells": 126, "mean_from_the_stack_with_no_layer": -0.873}, "r2SCAN": {"vacuum_step_hafnia_less_silica_eV": -0.634, "slab_gap_eV": 4.174, "highest_filled_state_shares": {"O": 0.93, "Si": 0.05, "Hf": 0.0, "Ba": 0.02, "Sc": 0.0}, "lowest_empty_state_shares": {"O": 0.54, "Si": 0.12, "Hf": 0.27, "Ba": 0.06, "Sc": 0.01}, "threshold_shift_V": -0.958, "largest_force_left_eV_per_angstrom": 0.3, "dopants": {"Ba": {"effective_coordination_number": 5.67, "oxygen_bond_angstrom": 2.715, "share_of_its_oxygens_on_Si": 0.48, "share_of_its_oxygens_on_Hf": 0.59}, "Sc": {"effective_coordination_number": 4.22, "oxygen_bond_angstrom": 2.054, "share_of_its_oxygens_on_Si": 0.38, "share_of_its_oxygens_on_Hf": 0.62}}, "Si_O_Si_bridges": 43, "oxygens_on_one_Si": 10, "O_O_bonds": 0}, "structure_from_the_learned_potentials": {"cell_angstrom": [10.5, 10.5, 29.0], "elements": "O O O Si O Si O Si O O O Si Si O Si O Si O O Si O O O Si Si O O O Si Si O Si O Si O Si O Si O Si O O Si O Si O O O O Si O O O O O O O O O O Si O Si O Si O O O O O Si O O O O O Hf O Hf Hf Hf Hf O O O O Hf O O Hf O O Hf O O Hf O O Hf O O O Hf O O O O Hf O Hf Hf O O O Hf O Hf O Hf O Hf O O Hf O O O O O O O O O O Hf Hf O Hf O Hf O O Hf O O O Ba O O Ba O Ba O O Sc Sc Ba O O Ba Ba", "tags": "00010110010111000001011011011100011010101001101101001010110000110101000111112111221121212222221222112111212122122211121211122221211211212212211211111111111111111", "positions_angstrom": [[5.747, 2.725, 7.486], [1.735, 3.892, 5.517], [0.318, 4.396, 7.664], [6.319, 3.06, 9.006], [6.294, 5.914, 7.346], [5.824, 4.016, 11.635], [1.092, 4.032, 10.294], [0.259, 4.372, 6.036], [9.318, 0.576, 5.255], [7.409, 4.419, 11.539], [5.131, 6.697, 5.25], [9.699, 9.671, 10.705], [0.382, 5.018, 9.195], [10.154, 3.644, 12.62], [8.843, 1.992, 5.916], [10.344, 5.91, 5.633], [7.461, 5.685, 8.448], [9.013, 8.357, 5.895], [1.593, 8.544, 7.619], [6.696, 9.091, 11.032], [6.5, 4.325, 5.295], [5.52, 8.92, 9.825], [10.102, 9.83, 12.232], [5.953, 2.95, 5.897], [1.44, 7.988, 9.115], [6.336, 8.118, 12.223], [3.918, 0.04, 8.482], [9.469, 5.29, 9.932], [1.026, 6.872, 13.488], [4.238, 8.957, 8.836], [9.634, 3.344, 5.426], [9.035, 6.769, 6.097], [1.346, 0.962, 8.288], [1.031, 4.274, 11.957], [8.304, 1.792, 12.569], [6.416, 5.857, 5.716], [0.302, 8.691, 9.975], [2.049, 9.017, 6.137], [7.003, 1.872, 9.922], [10.226, 0.905, 8.318], [7.199, 6.402, 9.874], [4.352, 7.884, 7.589], [3.193, 3.701, 6.245], [1.284, 6.387, 9.098], [8.273, 5.716, 10.978], [0.735, 9.336, 5.279], [2.937, 8.419, 9.733], [5.02, 4.957, 12.608], [9.304, 1.963, 7.484], [7.049, 1.605, 11.546], [8.743, 6.346, 7.67], [9.842, 10.011, 7.592], [1.067, 5.927, 12.11], [4.4, 3.028, 5.332], [8.189, 9.143, 10.386], [3.531, 5.275, 6.726], [5.279, 3.805, 10.057], [5.852, 2.486, 12.248], [7.236, 1.981, 5.58], [2.794, 10.474, 6.244], [9.833, 9.723, 5.992], [7.792, 6.409, 5.142], [9.517, 2.446, 13.55], [8.527, 9.822, 15.655], [3.943, 6.858, 6.352], [9.879, 0.654, 9.903], [7.516, 4.09, 8.765], [10.285, 7.705, 14.128], [2.828, 7.73, 5.539], [3.059, 2.506, 7.367], [2.815, 0.906, 7.597], [6.531, 0.087, 11.725], [3.8, 9.86, 16.567], [5.148, 8.192, 14.954], [1.894, 4.298, 16.508], [8.989, 5.871, 19.311], [0.435, 5.602, 23.428], [0.283, 2.728, 17.963], [5.022, 7.552, 16.823], [5.491, 4.179, 18.352], [2.186, 8.266, 22.323], [7.434, 5.602, 23.428], [5.851, 2.835, 20.013], [1.659, 0.091, 18.83], [7.435, 6.854, 21.844], [2.152, 7.738, 20.214], [9.184, 8.265, 22.326], [2.011, 2.687, 20.102], [7.432, 4.13, 22.04], [5.681, 3.015, 22.33], [0.433, 9.381, 22.04], [9.183, 4.454, 23.855], [7.436, 0.35, 23.434], [7.432, 1.604, 21.852], [9.189, 0.508, 18.915], [0.434, 0.349, 23.434], [5.689, 9.703, 23.855], [2.184, 4.452, 23.858], [9.291, 3.594, 16.89], [7.55, 3.305, 17.916], [7.437, 9.383, 22.037], [5.67, 8.152, 20.302], [4.057, 6.881, 19.857], [3.678, 5.054, 19.098], [5.679, 1.646, 23.806], [0.494, 7.849, 17.809], [2.182, 6.894, 23.796], [1.061, 6.116, 16.556], [5.684, 6.897, 23.798], [3.933, 5.602, 23.426], [2.276, 3.77, 18.398], [3.931, 4.129, 22.038], [9.182, 9.701, 23.858], [9.186, 1.644, 23.806], [0.351, 1.482, 19.632], [9.138, 8.268, 20.173], [7.467, 7.082, 19.658], [2.181, 1.642, 23.809], [3.165, 9.094, 14.784], [5.681, 4.456, 23.852], [2.102, 9.115, 17.565], [3.898, 8.221, 18.399], [5.367, 5.588, 16.758], [2.182, 3.012, 22.333], [0.434, 6.854, 21.843], [3.934, 6.855, 21.842], [2.186, 9.7, 23.853], [3.699, 0.035, 13.608], [9.186, 6.895, 23.8], [8.91, 2.972, 14.993], [0.078, 1.286, 13.902], [0.434, 1.602, 21.851], [9.624, 5.421, 16.4], [5.965, 5.744, 19.536], [9.182, 3.014, 22.332], [0.19, 6.925, 19.658], [3.931, 1.603, 21.851], [5.687, 8.266, 22.324], [4.049, 2.922, 17.707], [3.936, 0.349, 23.433], [3.939, 9.382, 22.039], [9.266, 2.751, 20.25], [7.603, 1.89, 19.519], [0.434, 4.129, 22.041], [1.337, 9.614, 15.652], [1.14, 5.478, 18.604], [3.552, 4.088, 14.709], [6.934, 8.01, 17.765], [6.711, 0.498, 18.307], [4.284, 0.558, 19.408], [2.26, 3.456, 12.559], [6.164, 0.155, 14.476], [8.763, 6.596, 12.153], [2.255, 7.952, 13.283], [8.114, 9.772, 17.676], [10.172, 9.776, 14.447], [7.808, 6.792, 14.316], [2.812, 7.341, 16.3], [1.441, 5.761, 14.572], [1.941, 0.951, 11.994], [4.096, 7.036, 11.702]]}, "structure_after_r2SCAN": {"cell_angstrom": [10.5, 10.5, 29.0], "elements": "O O O Si O Si O Si O O O Si Si O Si O Si O O Si O O O Si Si O O O Si Si O Si O Si O Si O Si O Si O O Si O Si O O O O Si O O O O O O O O O O Si O Si O Si O O O O O Si O O O O O Hf O Hf Hf Hf Hf O O O O Hf O O Hf O O Hf O O Hf O O Hf O O O Hf O O O O Hf O Hf Hf O O O Hf O Hf O Hf O Hf O O Hf O O O O O O O O O O Hf Hf O Hf O Hf O O Hf O O O Ba O O Ba O Ba O O Sc Sc Ba O O Ba Ba", "tags": "00010110010111000001011011011100011010101001101101001010110000110101000111112111221121212222221222112111212122122211121211122221211211212212211211111111111111111", "positions_angstrom": [[5.747, 2.725, 7.486], [1.735, 3.892, 5.517], [0.318, 4.396, 7.664], [6.326, 3.054, 9.002], [6.294, 5.914, 7.346], [5.911, 4.021, 11.625], [0.936, 3.885, 10.16], [0.259, 4.372, 6.036], [9.318, 0.576, 5.255], [7.464, 4.521, 11.557], [5.131, 6.697, 5.25], [9.636, 9.584, 10.6], [0.344, 5.02, 9.165], [10.193, 3.648, 12.634], [8.843, 1.992, 5.916], [10.344, 5.91, 5.633], [7.461, 5.685, 8.448], [9.013, 8.357, 5.895], [1.593, 8.544, 7.619], [6.702, 9.072, 10.957], [6.5, 4.325, 5.295], [5.499, 8.935, 9.795], [9.95, 9.673, 12.147], [5.953, 2.95, 5.897], [1.452, 7.942, 9.1], [6.422, 8.023, 12.084], [3.918, 0.04, 8.482], [9.431, 5.348, 9.859], [1.145, 6.86, 13.063], [4.216, 8.951, 8.832], [9.634, 3.344, 5.426], [9.035, 6.769, 6.097], [1.346, 0.962, 8.288], [0.993, 4.215, 11.8], [8.38, 1.792, 12.383], [6.416, 5.857, 5.716], [0.279, 8.636, 9.917], [2.049, 9.017, 6.137], [6.98, 1.826, 9.871], [10.226, 0.905, 8.318], [7.165, 6.424, 9.846], [4.352, 7.884, 7.589], [3.193, 3.701, 6.245], [1.303, 6.347, 9.026], [8.293, 5.817, 10.94], [0.735, 9.336, 5.279], [2.932, 8.388, 9.723], [5.091, 4.916, 12.617], [9.304, 1.963, 7.484], [7.064, 1.545, 11.499], [8.743, 6.346, 7.67], [9.842, 10.011, 7.592], [0.976, 5.883, 11.736], [4.4, 3.028, 5.332], [8.135, 9.148, 10.188], [3.531, 5.275, 6.726], [5.322, 3.815, 10.064], [5.928, 2.483, 12.221], [7.236, 1.981, 5.58], [2.794, 10.474, 6.244], [9.833, 9.723, 5.992], [7.792, 6.409, 5.142], [9.48, 2.42, 13.499], [8.41, 9.512, 15.308], [3.943, 6.858, 6.352], [9.891, 0.609, 9.893], [7.516, 4.09, 8.765], [10.505, 7.365, 14.125], [2.828, 7.73, 5.539], [3.059, 2.506, 7.367], [2.815, 0.906, 7.597], [6.547, 0.035, 11.708], [3.778, 9.692, 16.161], [4.814, 8.078, 14.349], [1.576, 4.035, 15.719], [8.609, 5.388, 18.292], [0.12, 5.291, 22.665], [0.03, 2.434, 17.32], [4.7, 7.347, 16.169], [5.18, 3.862, 17.673], [1.871, 7.955, 21.56], [7.118, 5.292, 22.665], [5.516, 2.475, 19.308], [1.423, -0.193, 18.332], [7.12, 6.544, 21.082], [1.794, 7.4, 19.358], [8.869, 7.955, 21.563], [1.735, 2.465, 19.393], [7.117, 3.82, 21.278], [5.366, 2.704, 21.567], [0.118, 9.07, 21.278], [8.867, 4.144, 23.092], [7.12, 0.039, 22.671], [7.117, 1.293, 21.09], [8.91, 0.142, 18.532], [0.119, 0.038, 22.672], [5.373, 9.392, 23.093], [1.869, 4.141, 23.095], [9.074, 3.792, 16.786], [7.166, 3.085, 17.299], [7.122, 9.072, 21.274], [5.44, 7.785, 19.562], [3.79, 6.508, 19.129], [3.3, 4.781, 18.272], [5.364, 1.336, 23.044], [0.172, 7.599, 17.153], [1.867, 6.584, 23.033], [0.873, 5.935, 15.701], [5.369, 6.586, 23.035], [3.618, 5.291, 22.663], [1.958, 3.437, 17.582], [3.615, 3.818, 21.275], [8.867, 9.39, 23.096], [8.87, 1.334, 23.044], [0.103, 1.211, 18.954], [8.774, 7.82, 19.346], [7.103, 6.654, 18.896], [1.866, 1.331, 23.046], [3.023, 9.248, 14.371], [5.366, 4.146, 23.089], [1.861, 8.744, 17.168], [3.727, 8.006, 17.863], [5.112, 5.371, 16.187], [1.867, 2.701, 21.57], [0.118, 6.543, 21.08], [3.619, 6.544, 21.08], [1.871, 9.389, 23.091], [3.562, 0.328, 13.441], [8.871, 6.584, 23.037], [8.756, 2.872, 14.883], [0.013, 1.204, 13.765], [0.118, 1.291, 21.088], [9.436, 5.352, 15.653], [5.604, 5.32, 19.014], [8.867, 2.703, 21.569], [-0.115, 6.55, 18.87], [3.616, 1.292, 21.088], [5.372, 7.955, 21.561], [3.781, 2.595, 16.954], [3.621, 0.038, 22.671], [3.623, 9.071, 21.277], [8.944, 2.563, 19.46], [7.315, 1.6, 18.814], [0.119, 3.818, 21.278], [1.24, 9.576, 15.353], [0.672, 5.071, 17.804], [3.601, 3.598, 14.299], [6.679, 7.671, 17.107], [6.562, 0.216, 17.478], [4.06, 0.268, 18.686], [2.26, 3.359, 12.229], [6.034, 0.317, 14.746], [8.854, 6.752, 12.028], [2.088, 8.167, 12.77], [8.016, 9.338, 17.279], [10.087, 9.698, 14.198], [7.754, 6.78, 14.167], [2.59, 7.23, 15.852], [1.944, 5.748, 13.937], [1.769, 0.94, 11.685], [4.198, 6.983, 11.723]]}, "run_times": ["melt and quench of 2 cells with the learned potential PET-MAD, 64 runs (161 atoms): 2,143 to 4,355 s each on 4 vCPUs (AMD EPYC, Intel Xeon).", "r²SCAN relaxation, 127 runs (161 atoms): 105 to 1,159 s each on 16 vCPUs (AMD EPYC, Intel Xeon).", "HSE06 single point, 4 runs (161 atoms): 403 to 1,160 s each on 16 vCPUs (AMD EPYC, Intel Xeon)."]}